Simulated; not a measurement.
{"formula": "Au7Zn5", "space_group": "C2/m", "property": "optical response and colour of a metal", "method": {"name": "r²SCAN", "program": "dft", "known_error": "In our tests on 21 metals, its reflectance near 633 nm missed the measured one by 4 percentage points in the median, but by 19 to 28 in copper, TiN and AuAl₂, and in an earlier test by 38 in VN."}, "notes": ["The spectrum is that of independent particles, without local fields or spin–orbit coupling. The free electrons' damping isn't calculated, but taken as 0.1 eV. The transitions between bands are smeared by 0.1 eV, and their lifetimes, which would smooth peaks and dips, are left out.", "A reflectance is a flat surface's at normal incidence, and the colour is that of its mirror reflection in daylight. They and ε are means over polarisations. The film is free-standing and has that mean ε, and the sunlight is AM1.5G. The sphere is far smaller than the wavelength, and a value for a range is a mean over photon energy.", "r²SCAN puts the filled d bands of Au too high, so any transitions from them begin too low, in a true metal by some tenths of an eV.", "The lowest plasmon is taken as the first energy at which ε₁ rises through zero with an ε₂ under 2, or under 5 if that zero is sharp."], "caution": "The crystal's structure or ground state is in some doubt; see the notes after the results.", "values": {"unscreened_plasma_energy_of_free_electrons_eV": 7.24, "least_unscreened_plasma_energy_over_polarisations_eV": 6.65, "polarisation_of_plasmon_and_onset": "in the direction in which the crystal conducts best", "lowest_plasmon_eV": null, "interband_onset_eV": null, "reflectance_percent": {"450 nm": 66, "550 nm": 71, "633 nm": 76, "650 nm": 77}, "permittivity_at_633_nm": {"ε1": -16, "ε2": 12}, "interband_ε2": {"0.5 eV": 114, "0.75 eV": 75, "1 eV": 37, "1.25 eV": 18, "1.5 eV": 12, "2 eV": 12, "3 eV": 7.5, "5 eV": 4.4}, "plasmonic_quality_−ε1/ε2_at_633_nm": 1.3, "colour_CIELAB": {"L*": 88, "a*": 1, "b*": 5, "C*": 5}, "sunlight_absorbed_by_an_opaque_piece_percent": 20, "daylight_through_a_10_nm_film_percent": 29, "width_of_hyperbolic_range_eV": 0.0, "absorption_of_a_small_sphere_in_water_um2_per_um3": {"400 to 700 nm": 19, "700 to 1350 nm": 1.9}, "mean_interband_ε2_from_800_to_2500_nm": 46}, "structure": {"cell": {"a": 12.024, "b": 3.863, "c": 9.342, "beta": 116.21}, "sites": [["Au", "2a", 0, 0, 0], ["Au", "4i", 0.1145, 0, 0.7742], ["Au", "4i", 0.1497, 0, 0.4908], ["Au", "4i", 0.4154, 0, 0.7556], ["Zn", "2d", 0, 0.5, 0.5], ["Zn", "4i", 0.248, 0, 0.2717], ["Zn", "4i", 0.3401, 0, 0.0051]], "relaxed_in": "r²SCAN", "starting_structure": "a calculated one from the Alexandria database"}, "ground_state": {"method": "r²SCAN", "program": "dft", "energy_above_hull_meV_per_atom": 32, "magnetic_order": "none"}, "notes_on_the_results": {"notes": ["The free electrons' plasma energy is 7.24 eV (7.5 at 5° from a, 7.5 along b and 6.7 nearly perpendicular to the ab plane). The plasmon is given for light polarised in the direction in which the crystal conducts best. That polarisation's ε₁ first rises through zero at 7.55 eV, but with an ε₂ of 3.3 that is too damped to count as a plasmon. With such a loss a zero counts only if its width is under a fifth of its energy, and this one's width is more than that energy. That polarisation has no plasmon up to 22 eV.", "For light polarised in the direction in which the crystal conducts best, the ε₂ of the transitions between bands is already over 1 at 0.3 eV, the lowest energy that is looked at, so no onset is given.", "At 633 nm, depending on the polarisation, the reflectance runs from 74 to 78%, a contrast of 4 points.", "The absorption of a small sphere of it in water has no strong, clear peak between 0.5 and 5 eV, but rises to 100 μm² per μm³ by 5 eV. The sphere's plasmon needs ε₁ near −3.5 and a small ε₂.", "From 7.54 eV to 8 eV, the highest that is looked at, ε₁ is negative for one polarisation and positive for another. But to count as hyperbolic it has to be larger in size than ε₂ in both, and no such range is 0.05 eV wide. Within that stretch it comes nearest at 7.80 eV, where ε is −0.21 + 3.3i nearly perpendicular to the ab plane and 0.11 + 3.3i at 4° from a.", "The remaining notes are on the crystal's structure and ground state.", "The crystal's relaxation moved far from the starting structure."]}, "run_times": {"this_property": ["r²SCAN single point with independent-particle optics (12 atoms, 400 k-points, 158 bands, k·p interpolation between the k-points): 55 s on 16 vCPUs (AMD EPYC)."]}}